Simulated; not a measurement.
{"formula": "BaNi6Ga12", "space_group": "R-3m", "property": "plasma frequency and Fermi velocity", "method": {"name": "r²SCAN", "program": "The DFT code and BoltzTraP2 26.3.1", "known_error": "In our tests on 28 metals, its plasma frequencies missed the measured ones by 13% in the median and were mostly too high, most of all in the magnets Fe and FeSn, at 1.7 and 2.6 times the measured."}, "notes": ["BoltzTraP2 interpolated the bands from 1652 irreducible k-points. The sums over the Fermi surface are at 300 K, without spin–orbit coupling. The plasma frequency is Drude's, unscreened. All electrons are taken to have one mean free path λ, which isn't calculated. Correlations that make electrons heavier are left out."], "structure": {"cell": {"a": 10.972, "c": 8.49}, "sites": [["Ba", "3a", 0, 0, 0], ["Ni", "18h", 0.1399, 0.8601, 0.5888], ["Ga", "18g", 0.381, 0, 0.5], ["Ga", "18h", 0.0888, 0.9112, 0.3337]], "relaxed_in": "r²SCAN", "starting_structure": "a calculated one from the Alexandria database"}, "values": {"plasma_frequency_eV": 3.11, "rms_fermi_velocity_1e5_m_per_s": 4.42, "resistivity_times_mean_free_path_1e-16_ohm_m2": 24.8, "lowest_plasma_frequency_eV": 3.08, "highest_plasma_frequency_eV": 3.17, "resistivity_times_mean_free_path_along_best_axis_1e-16_ohm_m2": 24.4, "resistivity_times_mean_free_path_along_worst_axis_1e-16_ohm_m2": 25.7}, "ground_state": {"method": "r²SCAN", "program": "dft", "energy_above_hull_meV_per_atom": 96, "magnetic_order": "none"}, "notes_on_the_results": {"notes": ["The plasma frequency is 3.08 eV in the ab plane and 3.17 along c, with a root mean square of 3.11. On their own k-mesh, these sums have 0.29 states per eV and atom at the Fermi level.", "The resistivity times λ is 24.4 × 10⁻¹⁶ Ω m² in the ab plane and 25.7 along c, with a harmonic mean of 24.8."]}, "run_times": {"this_property": ["r²SCAN single point with band energies, 10 runs (19 atoms, 180 k-points): from 7 s (bands at 44 k-points) to 2.0 min (bands at 595 k-points) on 16 vCPUs, summing to 10 min.", "BoltzTraP2, band interpolation and Boltzmann transport, 5 runs (19 atoms): from 5 s (7 bands, 44 irreducible k-points) to 19 s (8 bands, 1,652 irreducible k-points) on 4 vCPUs (AMD EPYC), summing to 42 s.", "Together these used 2.8 vCPU-hours."]}}